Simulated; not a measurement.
{"formula": "Ag4Zn", "space_group": "C2/m", "property": "optical response and colour of a metal", "method": {"name": "r²SCAN", "program": "dft", "known_error": "In our tests on 21 metals, its reflectance near 633 nm missed the measured one by 4 percentage points in the median, but by 19 to 28 in copper, TiN and AuAl₂, and in an earlier test by 38 in VN."}, "notes": ["The spectrum is that of independent particles, without local fields or spin–orbit coupling. The free electrons' damping isn't calculated, but taken as 0.1 eV. The transitions between bands are smeared by 0.1 eV, and their lifetimes, which would smooth peaks and dips, are left out.", "A reflectance is a flat surface's at normal incidence, and the colour is that of its mirror reflection in daylight. They and ε are means over polarisations. The film is free-standing and has that mean ε, and the sunlight is AM1.5G. The sphere is far smaller than the wavelength, and a value for a range is a mean over photon energy.", "r²SCAN puts the filled d bands of Ag too high, so any transitions from them begin too low, in a true metal by some tenths of an eV.", "The lowest plasmon is taken as the first energy at which ε₁ rises through zero with an ε₂ under 2, or under 5 if that zero is sharp."], "structure": {"cell": {"a": 9.686, "b": 2.918, "c": 7.054, "beta": 123.46}, "sites": [["Ag", "4i", 0.2134, 0, 0.8036], ["Ag", "4i", 0.4093, 0, 0.6147], ["Zn", "2a", 0, 0, 0]], "relaxed_in": "r²SCAN", "starting_structure": "a calculated one from the Alexandria database"}, "values": {"unscreened_plasma_energy_of_free_electrons_eV": 8.51, "least_unscreened_plasma_energy_over_polarisations_eV": 8.28, "polarisation_of_plasmon_and_onset": "none, as they are those of the mean ε", "lowest_plasmon_eV": null, "interband_onset_eV": null, "reflectance_percent": {"450 nm": 79, "550 nm": 91, "633 nm": 93, "650 nm": 93}, "permittivity_at_633_nm": {"ε1": -19, "ε2": 3.3}, "interband_ε2": {"0.5 eV": 62, "0.75 eV": 31, "1 eV": 14, "1.25 eV": 7.1, "1.5 eV": 4.5, "2 eV": 2.2, "3 eV": 3.2, "5 eV": 3.6}, "plasmonic_quality_−ε1/ε2_at_633_nm": 5.8, "colour_CIELAB": {"L*": 96, "a*": -3, "b*": 10, "C*": 10}, "sunlight_absorbed_by_an_opaque_piece_percent": 11, "daylight_through_a_10_nm_film_percent": 50, "width_of_hyperbolic_range_eV": 0.0, "absorption_of_a_small_sphere_in_water_um2_per_um3": {"400 to 700 nm": 35, "700 to 1350 nm": 0.77}, "mean_interband_ε2_from_800_to_2500_nm": 19}, "ground_state": {"method": "r²SCAN", "program": "dft", "energy_above_hull_meV_per_atom": 10, "magnetic_order": "none"}, "notes_on_the_results": {"notes": ["The free electrons' plasma energy is 8.51 eV (8.7 along b, 8.5 at 6° from a and 8.3 nearly perpendicular to the ab plane). The mean ε₁ first rises through zero at 7.15 eV, but with an ε₂ of 2.1 that is too damped to count as a plasmon. With such a loss a zero counts only if its width is under a fifth of its energy, and this one's width is 5.96 eV. The mean ε has no plasmon up to 23 eV.", "Up to 8 eV, the mean ε₂ of the transitions between bands has a local peak of 5.1 at 3.9 eV. It is already over 1 at 0.3 eV, the lowest energy that is looked at, so no onset is given.", "Between 0.5 and 5 eV, a small sphere of it in water absorbs with its most prominent peak at 2.88 eV, where its cross-section for each volume is 115 μm² per μm³ and ε is −4.3 + 2.2i for the polarisation that absorbs most. The sphere's plasmon needs ε₁ near −3.5 and a small ε₂.", "From 6.99 eV to 7.21 eV, ε₁ is negative for one polarisation and positive for another. But to count as hyperbolic it has to be larger in size than ε₂ in both, and no such range is 0.05 eV wide. Within that stretch it comes nearest at 7.15 eV, where ε is −0.05 + 2.0i nearly perpendicular to the bc plane and 0.06 + 2.2i along b."]}, "run_times": {"this_property": ["r²SCAN single point with independent-particle optics (5 atoms, 756 k-points, 72 bands, k·p interpolation between the k-points): 2.3 min on 4 vCPUs (Intel Xeon)."]}}